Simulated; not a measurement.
{"formula": "TiAgAu4", "space_group": "Pmmm", "property": "plasma frequency and Fermi velocity", "method": {"name": "r²SCAN", "program": "The DFT code and BoltzTraP2 26.3.1", "known_error": "In our tests on 28 metals, its plasma frequencies missed the measured ones by 13% in the median and were mostly too high, most of all in the magnets Fe and FeSn, at 1.7 and 2.6 times the measured."}, "notes": ["BoltzTraP2 interpolated the bands from 350 irreducible k-points. The sums over the Fermi surface are at 300 K, without spin–orbit coupling. The plasma frequency is Drude's, unscreened. All electrons are taken to have one mean free path λ, which isn't calculated. Correlations that make electrons heavier are left out.", "These are the figures of the magnetic order that is given, and can change much with that order.", "The remaining notes are on the crystal's structure and ground state.", "r²SCAN can give a metal moments that are too large, or that the real one lacks, and can choose the wrong order."], "caution": "The crystal's structure or ground state is in some doubt; see the notes after the results.", "values": {"plasma_frequency_eV": 4.83, "rms_fermi_velocity_1e5_m_per_s": 5.57, "resistivity_times_mean_free_path_1e-16_ohm_m2": 12.6, "lowest_plasma_frequency_eV": 4.42, "highest_plasma_frequency_eV": 5.54, "resistivity_times_mean_free_path_along_best_axis_1e-16_ohm_m2": 9.57, "resistivity_times_mean_free_path_along_worst_axis_1e-16_ohm_m2": 15.1, "spin_polarisation_of_current_percent": -19}, "structure": {"cell": {"a": 3.044, "b": 3.818, "c": 8.908}, "sites": [["Ti", "1a", 0, 0, 0], ["Ag", "1h", 0.5, 0.5, 0.5], ["Au", "2q", 0, 0, 0.3295], ["Au", "2t", 0.5, 0.5, 0.1592]], "relaxed_in": "r²SCAN", "starting_structure": "a calculated one from the Alexandria database"}, "ground_state": {"method": "r²SCAN", "program": "dft", "energy_above_hull_meV_per_atom": 53, "magnetic_order": "ferromagnetic", "kind_of_order_is_decided_in_this_method": false}, "notes_on_the_results": {"notes": ["The plasma frequency is 5.54 eV along a, 4.43 along b and 4.42 along c, with a root mean square of 4.83.", "The resistivity times λ is 9.57 × 10⁻¹⁶ Ω m² along a, 15.0 along c and 15.1 along b, with a harmonic mean of 12.6.", "The mean plasma frequency is 3.07 eV for the majority spin and 3.72 eV for the minority spin, which add in squares. In these sums the two spins have 0.29 and 0.21 states per eV and atom, with root-mean-square velocities of 4.67 and 6.61 × 10⁵ m/s. With one relaxation time, the current's spin polarisation is 19%, in favour of the minority spin.", "The remaining notes are on the crystal's structure and ground state.", "The crystal's relaxation began in space group P4/mmm with 6 atoms in the primitive cell, and didn't keep that symmetry.", "The magnetic order is undecided, since the lowest states are too close to rank with confidence."]}, "run_times": {"this_property": ["r²SCAN single point with band energies, 3 runs (6 atoms, 880 k-points, spin-polarised): from 15 s (bands at 350 k-points) to 19 s (bands at 320 k-points) on 16 vCPUs, summing to 50 s.", "BoltzTraP2, band interpolation and Boltzmann transport, 2 runs (6 atoms, 9 bands): 13 s (350 irreducible k-points) and 17 s (138 irreducible k-points) on 4 vCPUs (AMD EPYC).", "Together these used 15 vCPU-minutes."]}}